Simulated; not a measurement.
{"formula": "Y2Au4Zn", "space_group": "C2/m", "property": "plasma frequency and Fermi velocity", "method": {"name": "r²SCAN", "program": "The DFT code and BoltzTraP2 26.3.1", "known_error": "In our tests on 28 metals, its plasma frequencies missed the measured ones by 13% in the median and were mostly too high, most of all in the magnets Fe and FeSn, at 1.7 and 2.6 times the measured."}, "notes": ["BoltzTraP2 interpolated the bands from 1037 irreducible k-points. The sums over the Fermi surface are at 300 K, without spin–orbit coupling. The plasma frequency is Drude's, unscreened. All electrons are taken to have one mean free path λ, which isn't calculated. Correlations that make electrons heavier are left out."], "structure": {"cell": {"a": 8.635, "b": 5.078, "c": 7.795, "beta": 122.19}, "sites": [["Y", "4i", 0.4359, 0, 0.2165], ["Au", "4i", 0.1776, 0, 0.3838], ["Au", "4i", 0.2189, 0, 0.7686], ["Zn", "2a", 0, 0, 0]], "relaxed_in": "r²SCAN", "starting_structure": "a calculated one from the Alexandria database"}, "values": {"plasma_frequency_eV": 4.06, "rms_fermi_velocity_1e5_m_per_s": 5.62, "resistivity_times_mean_free_path_1e-16_ohm_m2": 18.0, "lowest_plasma_frequency_eV": 3.09, "highest_plasma_frequency_eV": 4.93, "resistivity_times_mean_free_path_along_best_axis_1e-16_ohm_m2": 12.9, "resistivity_times_mean_free_path_along_worst_axis_1e-16_ohm_m2": 29.6}, "ground_state": {"method": "r²SCAN", "program": "dft", "energy_above_hull_meV_per_atom": 88, "magnetic_order": "none"}, "notes_on_the_results": {"notes": ["The plasma frequency is 4.93 eV at 16° from the normal to the ab plane, 3.94 at 16° from a and 3.09 along b, with a root mean square of 4.06. On their own k-mesh, these sums have 0.41 states per eV and atom at the Fermi level.", "The resistivity times λ is 12.9 × 10⁻¹⁶ Ω m² at 12° from the normal to the ab plane, 18.3 at 12° from a and 29.6 along b, with a harmonic mean of 18.0."]}, "run_times": {"this_property": ["r²SCAN single point with band energies, 5 runs (7 atoms, 320 k-points): from 10 s (bands at 320 k-points) to 21 s (bands at 140 k-points) on 16 vCPUs, summing to 74 s.", "BoltzTraP2, band interpolation and Boltzmann transport, 3 runs (7 atoms, 4 bands): from 6 s (140 irreducible k-points) to 8 s (413 irreducible k-points) on 4 vCPUs (AMD EPYC), summing to 21 s.", "Together these used 21 vCPU-minutes."]}}